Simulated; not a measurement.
{"step": "PtF2* → PtF* + F*", "face": "Pt(111)", "about": "Part of a network of reactions for the thermal atomic layer deposition of Pt on itself. The slab was cut from the crystal at rev-vdW-DF2's lattice (a = 3.954 Å), and is 6.8 Å thick, with its lowest 50% of atoms held. In rev-vdW-DF2's tests of this slab with Cl, CO and an adatom, a finer k-mesh than the energies' moved an energy of adsorption by up to 0.02 eV (1.5%), a wider cell (where the site was the same) by 0.03 eV (1.7%), and more held layers by 0.04 eV (2.7%), where the percentages are of those energies' mean size.", "method": "Plane-wave PAW DFT in our DFT code. rev-vdW-DF2 made the structures and vibrations, from starts that learned potentials proposed, and r²SCAN+rVV10, optB88-vdW and RPBE are single points on those structures. optB88-vdW is close kin to rev-vdW-DF2, so their agreement shows little, and RPBE has no dispersion, so it binds large fragments too weakly. A star marks what is adsorbed. Each fragment is alone in its cell on a clean face, where a film that grows is crowded and rough. Energies are electronic, with no zero-point energy unless they say so. The slab is Pt76, with its lowest 38 atoms held, in a cell of 1.29 nm² by 25 Å, with a dipole correction. Its k-mesh is 2×2 shifted for structures and 3×3 shifted for energies, which are extrapolated from a Gaussian smearing of 0.2 eV. Each energy had a search for lower electronic states. rev-vdW-DF2's also tested for a magnet, and the other methods have spin only where it found one. Wavenumbers are with the slab held still, so by the reduced mass the stretch of a bond to one of its atoms is too low, by up to about half where that atom is much the lighter. Reactants and products are each at their lowest found, and apart, from runs that aren't among those timed here. Atoms count as bonded within 1.22 times the sum of their covalent radii plus 0.1 Å, and hollows of different stacking aren't told apart.", "search": "The learned potential PET-MAD began 18 scans and 40 guesses with the bonds half made, and refined the lowest, which it also tried at 24 other places. Another learned potential climbed from 32 copies of the lowest tops. DFT tried 3 of the lowest paths, and a lower one may exist. Moves between sites and conformers are taken to be faster than the step. One calculator jumped between all these structures, which is the likely cause of any warning on its trajectory's energy.", "known_errors": ["Against 15 barriers of small molecules on Ru, Rh, Ir and NiAl, derived from measurements (three are those of functionals that match molecular beams, one of them RPBE), the mean absolute error was 0.41 eV (46% of the mean size) in rev-vdW-DF2, 0.50 (55%) in r²SCAN+rVV10, 0.35 (39%) in optB88-vdW and 0.16 (18%) in RPBE. On average rev-vdW-DF2 put the 7 from the gas 0.56 eV (77%) too low, the 5 splittings on the surface 0.29 eV (31%) too low and the 3 recombinations 0.28 eV (22%) too high. In rev-vdW-DF2, 29 differences between them of over 0.2 eV (0.87 on average) were 58% off, and 86% had the right sign. So rev-vdW-DF2 missed our pass mark (0.2 eV and 25%, with differences under 50% off and 85% right in sign). RPBE met it. Trends between faces are barely tested. No measured case had a halogen, a precursor or a large ligand, or was on Mo or a silicide.", "In all 26 whole reactions that were checked against tabulated enthalpies (of metal halides, carbonyls and RuO₄), all four methods put the way from the gaseous precursor to the film too far uphill, by a mean 1.6 to 1.9 eV a molecule (47% to 57% of the mean size). Their spread doesn't show this error, and how it's shared among the steps is unknown.", "A random 162 steps were searched again on PET-MAD alone, about three times as hard and from another seed. In rev-vdW-DF2 its top was over 0.1 eV lower (about 14% of a typical barrier) in 24, and that much higher in 11. Only 10 of the lower ones were converged saddles that lead to the products, and those were at most 0.5 eV lower.", "As a test of the program alone, VASP made r²SCAN+rVV10 single points on the same structures for 1099 steps of smaller fragments without spin. Its barriers differed from our DFT code's by a mean 0.004 eV (0.6% of their mean size), and by at most 0.03."], "outcome": "The top is a saddle that was converged on DFT's forces, with a negative curvature along its mode. DFT relaxations from its two sides gave the structures before and after it. Those could stop at 0.05 eV/Å, so either may be a shelf and no true minimum.", "top_above_the_reactants_eV": {"rev-vdW-DF2": 0.28, "r²SCAN+rVV10": 0.45, "optB88-vdW": 0.3, "RPBE": 0.06, "range": "0.39 eV, 143% of their mean size (0.17 eV without RPBE)"}, "reaction_energy_eV": {"rev-vdW-DF2": -0.01, "r²SCAN+rVV10": 0.13, "optB88-vdW": 0.04, "RPBE": -0.24, "range": "0.37 eV, 352% of their mean size (0.14 eV without RPBE)", "signs": "differ, but only by RPBE's"}, "rates": {"about": "By transition-state theory, at kT/h over the highest in free energy of the top and the two sides, with no tunnelling, diffusion or count of equivalent paths. Where two fragments meet, a constant is per site, and is to be multiplied by both coverages. The adsorbate's atoms vibrate harmonically on a rigid slab, with imaginary modes and those under 50 cm⁻¹ raised to that, which understates the entropy of what is loosely bound.", "°C": [200, 300, 400], "forward": {"rev-vdW-DF2_zero_point_change_to_the_top_eV": -0.03, "rev-vdW-DF2_prefactor_over_the_top_at_300_°C_per_s": "1.2e+13", "log10_rate_constant_per_s": {"rev-vdW-DF2": [10.3, 10.8, 11.2], "r²SCAN+rVV10": [8.5, 9.3, 9.9], "optB88-vdW": [10.1, 10.7, 11.1], "RPBE": [12.6, 12.7, 12.8], "range": [4.1, 3.4, 2.9], "range_without_RPBE": [1.8, 1.5, 1.3]}}, "backward": {"rev-vdW-DF2_zero_point_change_to_the_top_eV": -0.01, "rev-vdW-DF2_prefactor_over_the_top_at_300_°C_per_s": "1.3e+12", "log10_rate_constant_per_s": {"rev-vdW-DF2": [9.1, 9.6, 10.0], "r²SCAN+rVV10": [8.7, 9.3, 9.7], "optB88-vdW": [9.4, 9.9, 10.2], "RPBE": [8.9, 9.5, 9.9], "range": [0.7, 0.6, 0.5], "range_without_RPBE": [0.7, 0.6, 0.5]}}}, "in_rev-vdW-DF2": {"apart": {"PtF2*": "Pt to 2 Pt; F to 1 Pt (×2)", "PtF*": "Pt to 3 Pt", "F*": "F to 1 Pt"}, "along_the_path": {"before": {"eV_against_the_top_on_the_structures_mesh": -0.04, "parting_Pt1–F3_Å": 1.95, "bonded": "Pt to 3 Pt"}, "top": {"eV_against_the_top_on_the_structures_mesh": 0.0, "parting_Pt1–F3_Å": 2.04, "bonded": "Pt to 3 Pt"}, "after": {"eV_against_the_top_on_the_structures_mesh": -0.28, "parting_Pt1–F3_Å": 3.18, "bonded": "Pt to 3 Pt; F to 1 Pt"}}, "at_the_top": {"bonds_to_the_slab_Å": {"Pt1–Pt(s)": [2.53, 2.53, 2.59]}, "own_bonds_Å": {"Pt1–F2": 1.92, "Pt1–F3": 2.04}, "bader_charge_e": -0.35, "bader_charges_e": {"Pt1": 0.71, "F2": -0.51, "F3": -0.55}, "work_function_eV": {"clean": 5.95, "with_it": 6.78}, "d_band_centre_of_the_bonded_atoms_when_clean_eV": -2.18, "largest_move_of_a_slab_atom_Å": 0.13, "wavenumbers_cm-1": "31i 54 77 92 115 123 145 394 564", "structure_Å": "Pt1 0.00 0.00 1.91; F2 0.57 0.17 3.74; F3 -1.94 -0.25 2.48; Pt(s) -0.43 -1.57 -0.03; Pt(s) -0.79 1.41 -0.03; Pt(s) 1.87 0.20 0.13"}}, "run_times": ["a search for a fragment's poses with the learned potential PET-MAD (79 atoms): 369 s on 16 vCPUs (AMD EPYC).", "a search for a step's saddles with the learned potential PET-MAD (79 atoms): 1,015 s on 16 vCPUs (AMD EPYC).", "rev-vdW-DF2 search for a saddle and its ends in our DFT code, with the learned potential PET-MAD choosing the steps, 2 runs (79 atoms): 533 to 1,225 s each on 16 vCPUs (AMD EPYC).", "rev-vdW-DF2 relaxation of a slab in our DFT code (76 atoms): 85 s on 16 vCPUs (Intel Xeon).", "rev-vdW-DF2 single point on a slab in our DFT code, with a search for lower electronic states, 3 runs (76 to 79 atoms): 26 to 498 s each on 16 vCPUs (AMD EPYC).", "r²SCAN+rVV10 single point on a slab in our DFT code, with a search for lower electronic states, 2 runs (76 to 79 atoms): 201 to 251 s each on 16 vCPUs (AMD EPYC).", "optB88-vdW single point on a slab in our DFT code, with a search for lower electronic states, 2 runs (76 to 79 atoms): 85 to 106 s each on 16 vCPUs (AMD EPYC).", "RPBE single point on a slab in our DFT code, with a search for lower electronic states, 2 runs (76 to 79 atoms): 65 to 88 s each on 16 vCPUs (AMD EPYC, Intel Xeon).", "searches for saddles and their ends with a learned potential, and not DFT (79 atoms): 9 s on one shared H100.", "rev-vdW-DF2 force constants of an adsorbate by finite differences in our DFT code (79 atoms): 948 s on 16 vCPUs (Intel Xeon)."]}